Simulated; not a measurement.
{"formula": "RbBiCdSe3", "space_group": "P2_1/m", "property": "Bader charges", "method": {"name": "r²SCAN+rVV10, with Bader's analysis of the density", "program": "our DFT code", "known_error": "In our tests on over 100 crystals, our DFT code's and VASP's mean charges of an element differed by 0.01 e in the median, and by about 0.3 e at most, in perchlorates, where our DFT code's match a calculation with all the electrons."}, "notes": ["A Bader charge is not an oxidation state: in a salt it's usually smaller, and in an alloy it also counts how the atoms share the space.", "Our own script averages the atoms' charges, and gives any maximum of the density on a bond between two like atoms of a non-metal or metalloid to those atoms.", "The values leave out spin–orbit coupling.", "The remaining notes are on the crystal's structure and ground state.", "Without spin–orbit coupling, the gap in r²SCAN+rVV10 of a compound of Pb, Bi or Po can be far wider than the real one, as it is in PbTe and Bi₂Te₃.", "With spin–orbit coupling a gap in r²SCAN+rVV10 is usually too narrow, so it needn't be nearer the real one than the gap without."], "structure": {"cell": {"a": 9.221, "b": 4.307, "c": 10.068, "beta": 106.29}, "sites": [["Rb", "2e", 0.205, 0.25, 0.2438], ["Bi", "2e", 0.6687, 0.25, 0.1248], ["Cd", "2e", 0.0906, 0.25, 0.6139], ["Se", "2e", 0.1148, 0.25, 0.8808], ["Se", "2e", 0.5443, 0.25, 0.8435], ["Se", "2e", 0.7881, 0.25, 0.471]], "relaxed_in": "r²SCAN+rVV10", "starting_structure": "a calculated one from the Alexandria database"}, "values": {"mean_charges_e": {"Rb": 0.82, "Bi": 1.15, "Cd": 0.71, "Se": -0.89}, "mean_basin_volumes_Å3": {"Rb": 28.5, "Bi": 24.1, "Cd": 20.3, "Se": 37.2}}, "ground_state": {"method": "r²SCAN+rVV10", "program": "our DFT code", "energy_above_hull_meV_per_atom": 21, "magnetic_order": "none"}, "notes_on_the_results": {"notes": ["The basins leave out 4% of the cell, where the density is under 0.001 electrons per bohr³."]}, "run_times": {"this_property": ["Our DFT code, r²SCAN+rVV10 single point with Bader charges (12 atoms, 100 k-points): 15 s on 16 vCPUs (Intel Xeon)."]}}